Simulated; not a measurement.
{"formula": "MnZrTaO6", "space_group": "P4_2nm", "property": "refractive index and optical absorption", "method": {"name": "r²SCAN+U by independent particles, moved to HSE06's gap, without excitons, local fields, phonons or spin–orbit coupling", "program": "dft", "known_error": "We have no test on magnets, and in our tests on 54 other crystals with direct gaps over 1.2 eV, it missed the refractive index measured below the gap by 3% on average."}, "notes": ["The onsets share the error of HSE06's gap. In our tests on 44 magnetic insulators of 3d metals, HSE06 missed the measured gap, mostly an edge of absorption, by 0.7 eV on average, and was usually too wide.", "The remaining notes are on the crystal's structure and ground state.", "In our tests on oxides, the gap in r²SCAN with a U missed measured ones by 0.5 eV on average, and was about as often too wide as too narrow.", "r²SCAN+U can choose the wrong magnetic order, or give one to a crystal that really has none."], "caution": "Some of these results are doubtful; see the notes after them.", "structure": {"cell": {"a": 4.794, "c": 9.219}, "sites": [["Mn", "2a", 0, 0, 0], ["Zr", "2a", 0, 0, 0.3329], ["Ta", "2a", 0, 0, 0.6657], ["O", "4c", 0.1867, 0.1867, 0.8375], ["O", "4c", 0.19, 0.19, 0.5112], ["O", "4c", 0.1999, 0.1999, 0.1616]], "relaxed_in": "r²SCAN+U (U = 1.7 eV on Mn)", "starting_structure": "a calculated one from the Alexandria database"}, "values": {"refractive_index_at_long_wavelengths": 2.16, "electronic_permittivity": 4.67, "refractive_index_at_589_nm": 2.23, "refractive_index_at_589_nm_by_polarisation": {"across c": 2.16, "along c": 2.37}, "birefringence_at_long_wavelengths": 0.193, "birefringence_at_589_nm": 0.21, "abbe_number": 19, "onset_of_direct_absorption_at_1_per_μm_eV": 2.87, "onset_above_band_gap_eV": 0.05, "onset_of_direct_absorption_at_10_per_μm_eV": 4.29, "direct_absorption_at_589_nm_per_μm": 0, "efficiency_of_an_ideal_solar_cell_0.5_μm_thick_by_direct_absorption_percent": 3.5}, "ground_state": {"method": "r²SCAN+U", "program": "dft", "energy_above_hull_meV_per_atom": 46, "magnetic_order": "antiferromagnetic"}, "notes_on_the_results": {"notes": ["Every transition is moved up by 1.51 eV, which makes the least direct gap 2.83 eV, as in HSE06. That is also its band gap, to within 0.02 eV.", "The transition across r²SCAN+U's least direct gap is forbidden or nearly so: its Kane energy 2|p|²/m is under 0.01 eV. The first transition at that point whose mean Kane energy is 1 eV or more lies 3.07 eV higher.", "The polarisations' onsets lie close together: their spread, from where one reaches 1 per μm to where all do, is 0.02 eV.", "Up to 10 eV, the mean ε₂, smoothed, has peaks of 0.56 at 3.0 eV, 3.2 at 5.2 eV and 6.5 at 6.6 eV.", "Sunlight (AM1.5G) offers 2.9 mA/cm² above the band gap of 2.82 eV, of which a film 500 nm thick on a mirror, with no reflection at its front, absorbs 1.5. With only the radiative loss of a perfect absorber with that gap, a film's efficiency would be 3.5%. That is as uncertain as the absorption near the edge.", "The shift exceeds the gap that it corrects, so the strength of the absorption near the edge is uncertain. Where that absorption is strong, the index is uncertain too, even at long wavelengths. In a magnet one shift for all transitions is crude, and those within an ion's own shell, which colour many such crystals, are missing.", "The order of its spins splits polarisations that the given structure makes alike, so the spread of the onsets is unsure, and the birefringence may owe something to that order."]}, "run_times": {"this_property": ["HSE06 single point with band energies (36 atoms, 45 k-points, bands at 9 k-points, spin-polarised): 3.8 min on 32 vCPUs (AMD EPYC).", "r²SCAN+U single point with independent-particle optics, 2 runs (36 atoms, 96 k-points, spin-polarised): 3.3 min (1 k-point for the optics, 105 empty bands) and 55 min (157 empty bands) on 16 vCPUs (AMD EPYC).", "Together these used 18 vCPU-hours."]}}